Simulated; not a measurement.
{"formula": "FeIrS4", "space_group": "P2_1/c", "property": "band gap", "method": {"name": "HSE06, without phonons or spin–orbit coupling", "program": "dft", "known_error": "In our tests HSE06 left no gap in two magnets that are measured to have one of about 1 eV or more."}, "notes": ["The calculation keeps the crystal's symmetry, so it could miss a gap that needs orbitals or charges to order, or atoms to pair.", "The remaining notes are on the crystal's structure and ground state.", "Without a U, r²SCAN can turn an insulating sulfide or selenide with moments into a metal, as r²SCAN did GaV₄S₈ in our tests, though most such metals had no gap in HSE06 either."], "caution": "Some of these results are doubtful; see the notes after them.", "structure": {"cell": {"a": 5.554, "b": 5.546, "c": 5.556, "beta": 90.54}, "sites": [["Fe", "2a", 0, 0, 0], ["Ir", "2d", 0.5, 0, 0.5], ["S", "4e", 0.1121, 0.1261, 0.626], ["S", "4e", 0.3655, 0.6177, 0.6178]], "relaxed_in": "r²SCAN", "starting_structure": "a guess, made by putting other elements into a structure that a learned potential had relaxed, and scaling its cell"}, "values": {"band_gap_eV": 0.0, "sizes_of_the_largest_moments_within_atomic_spheres_μB": {"S": 0.16, "Fe": 0.16}}, "ground_state": {"method": "r²SCAN", "program": "dft", "energy_above_hull_meV_per_atom": 82, "band_gap_eV": 0.0, "band_gap_with_spin_orbit_eV": 0.0, "magnetic_order": "ferromagnetic", "kind_of_order_is_decided_in_this_method": false}, "notes_on_the_results": {"notes": ["Neither spin has a gap at the Fermi level in HSE06.", "HSE06's run for the gap ends with other moments than the ground state's: the net moment per formula unit goes from 0.43 to 0.73 μB.", "The remaining notes are on the crystal's structure and ground state.", "The magnetic order is undecided, since the lowest states are too close to rank with confidence. DFT often gives a metal weak moments that the real one lacks, so this one's may not be real."]}, "run_times": {"this_property": ["HSE06 single point with band energies (12 atoms, 90 k-points, bands at 13 k-points, spin-polarised): 51 s on 16 vCPUs (AMD EPYC).", "PBEsol+U single point (12 atoms, 3×3×3 k-mesh, spin-polarised): 20 s on 4 vCPUs (Intel Xeon).", "HSE06 single point (12 atoms, 90 k-points, spin-polarised): 2.3 min on 16 vCPUs (Intel Xeon).", "Together these used 51 vCPU-minutes."]}}